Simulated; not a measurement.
{"formula": "Sc2Ir5ZnSi2", "space_group": "P4/mbm", "property": "relaxed structure and formation energy", "method": {"name": "r²SCAN", "program": "our DFT code", "known_error": "On alloys and other crystals with few anions or none in our tests, it missed measured formation enthalpies by 0.05 eV per atom and volumes by 1.5% on average. Its competing phases and elements may have used any of our builds. Put on one zero, their energies agreed within 0.13 meV per atom in nine of ten, but about one magnetic run in fifty ended in another state."}, "notes": ["A learned potential took the relaxation's first steps, and DFT finished it. No distortion of lower symmetry was looked for, except any that an order of spins or orbitals brings, so the crystal may be unstable against one.", "The values with spin–orbit coupling rest on a further run, with no atom moved. All the others leave it out. In our tests on six compounds, our DFT code and VASP differed by 0.01 eV per atom on average in the coupling's effect on the formation energy.", "The hull is built from a list of measured and predicted phases of these elements, in the same method. Most of those were relaxed by a learned potential and then loosely by DFT, which in a few left the potential's cell as it was.", "In our tests the cohesive energies of 22 transition metals missed by 0.4 eV per atom on average, and a compound carries its elements' errors in proportion.", "The states at the Fermi level are averaged over about 0.1 eV.", "A label such as Ir1 counts that element's sites, in the structure's order.", "The formation energy is relative to hcp Sc (ferromagnetic in r²SCAN, unlike the real metal; the moments lower that metal by about 40 meV per Sc atom), fcc Ir, hcp Zn and diamond Si.", "Our list of phases has no other structure of this formula, so none was compared."], "structure": {"cell": {"a": 9.389, "c": 3.408}, "sites": [["Sc", "4g", 0.1725, 0.6725, 0], ["Ir", "2c", 0, 0.5, 0.5], ["Ir", "8j", 0.0695, 0.2067, 0.5], ["Zn", "2a", 0, 0, 0], ["Si", "4g", 0.3717, 0.8717, 0]], "relaxed_in": "r²SCAN", "before_relaxation": {"source": "a calculated one from the Alexandria database", "space_group": "P4/mbm", "cell": {"a": 9.449, "c": 3.441}, "sites": [["Sc", "4g", 0.1725, 0.6725, 0], ["Ir", "2c", 0, 0.5, 0.5], ["Ir", "8j", 0.0691, 0.2065, 0.5], ["Zn", "2a", 0, 0, 0], ["Si", "4g", 0.3716, 0.8716, 0]]}}, "values": {"formation_energy_eV_per_atom": -0.897, "energy_above_hull_meV_per_atom": 6, "cohesive_energy_eV_per_atom": 6.34, "band_gap_eV": 0.0, "states_at_fermi_level_per_eV_per_atom": 0.24, "unenhanced_sommerfeld_coefficient_mJ_per_K2_per_mol_of_atoms": 0.56, "density_g_per_cm3": 12.96, "volume_Å3_per_atom": 15.02, "magnetic_order": "none", "formation_energy_with_spin_orbit_eV_per_atom": -0.875, "band_gap_with_spin_orbit_eV": 0.0, "states_at_fermi_level_with_spin_orbit_per_eV_per_atom": 0.23, "dimensions_of_bonding": 3, "is_polar": false, "nearest_neighbours_Å": {"Ir–Si": 2.37, "Sc–Si": 2.64, "Ir–Zn": 2.66}, "neighbours": {"Sc": "3 Si (1 at 2.64 and 2 at 2.86 Å), 10 Ir (2 at 2.86, 4 at 2.98 and 4 at 3.06 Å) and 2 Sc at 3.41 Å", "Ir1": "4 Si at 2.41 Å, 4 Ir at 2.83 Å and 4 Sc at 2.86 Å", "Ir2": "2 Si at 2.37 Å (92° apart), 2 Zn at 2.66 Å, 4 Ir (1 at 2.83, 2 at 2.90 and 1 at 2.97 Å) and 4 Sc (2 at 2.98 and 2 at 3.06 Å)", "Zn": "8 Ir at 2.66 Å [cube]", "Si": "6 Ir (4 at 2.37 and 2 at 2.41 Å) and 3 Sc (1 at 2.64 and 2 at 2.86 Å)"}, "shortest_distances_of_other_pairs_Å": {"Zn–Zn": 3.41, "Si–Si": 3.41, "Sc–Zn": 3.48, "Zn–Si": 3.69}, "lowest_mixture_of_other_formulas": [{"formula": "Sc3Ir7Si4", "space_group": "C2/m", "share_of_atoms": 0.661, "formation_energy_eV_per_atom": -1.044, "structure_is_by_analogy": true}, {"formula": "ScIr2", "space_group": "P6_3/mmc", "share_of_atoms": 0.161, "formation_energy_eV_per_atom": -0.848, "structure_is_from": "OQMD"}, {"formula": "Ir4Zn9", "space_group": "I4/mmm", "share_of_atoms": 0.144, "formation_energy_eV_per_atom": -0.305, "structure_is_from": "our own calculations"}, {"formula": "Sc5Ir19Si12", "space_group": "P-62m", "share_of_atoms": 0.033, "formation_energy_eV_per_atom": -0.964, "structure_is_by_analogy": true}], "energy_above_that_mixture_meV_per_atom": 6}, "notes_on_the_results": {"notes": ["The ScIr₂ in the mixture lies 37 meV per atom below a measured form, which is in space group Fd-3m (COD 2310175).", "The relaxed crystal is itself among the listed phases, one from Alexandria.", "No lower state came from starting with parallel spins."]}, "run_times": {"relaxation_and_ground_state": ["The learned potential PET-MAD, first guess at the structure, which DFT may not use (20 atoms): 12 s on 4 vCPUs (AMD EPYC).", "Our DFT code, r²SCAN single point, 4 runs (20 atoms): from 14 s (108 k-points, light settings) to 24 s (108 k-points, spin-polarised, light settings) on 4 vCPUs (AMD EPYC), summing to 75 s.", "Our DFT code, r²SCAN single point (20 atoms, 288 k-points): 13 s on 16 vCPUs (AMD EPYC).", "Our DFT code, r²SCAN relaxation, 2 runs (20 atoms): 16 s (126 k-points, 5 steps) and 21 s (288 k-points, 4 steps) on 16 vCPUs (AMD EPYC).", "Our DFT code, r²SCAN single point with band energies (20 atoms, 144 k-points, bands at 102 k-points): 18 s on 16 vCPUs (AMD EPYC).", "Our DFT code, r²SCAN single point with density of states (20 atoms, 81 k-points, 648-point k-mesh for the density of states): 19 s on 16 vCPUs (AMD EPYC).", "Our DFT code, r²SCAN+SOC single point with density of states (20 atoms, 81 k-points, 648-point k-mesh for the density of states): 61 s on 16 vCPUs (AMD EPYC).", "Together these used 45 vCPU-minutes."]}}